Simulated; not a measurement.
{"stack_from_the_bottom_up": "N-terminated rock-salt TaN(111) | NiAl(110)", "subject": "The electrical resistance and the adhesion of a clean, sharp join of two conductors, as at the floor of a via in a chip's wiring.", "series": ["Sharp joins of NiAl and rock-salt TaN (what changes is their faces or their orientation, and with those the strains of the match)", "Sharp joins with N-terminated rock-salt TaN(111) (what changes is the other conductor, and with it the match of the lattices)", "Sharp joins with NiAl(110) (what changes is the other conductor, and with it the match of the lattices)"], "method": {"structure": "Plane-wave PAW r²SCAN in our DFT code, at 0 K, with a smooth cutoff centred on 510 eV and no spin–orbit coupling. The slab has 168 atoms and 92 Å², with vacuum beyond it and a dipole correction. Its crystals share one plane lattice, at which each bulk was relaxed along the normal. Each lead's outer planes keep that bulk's spacing, and the upper ones move as one block. The rest was relaxed with 10 k-points in the plane and 0.2 eV of Gaussian smearing, without spin.", "search": "The search had two stages. In the first, the learned potentials PET-MAD-XS and PET-MAD tried 630 relaxations and short anneals. Those varied each crystal's translation and twin, and the number of each lead's atoms at its face (by whole formula units), which come from or go to its bulk. They kept only unmixed forms whose crystals stayed near their sites beneath their outermost atoms, of which r²SCAN relaxed 7. But this face of TaN can rebuild, so in the second stage it relaxed 10 starts that were made by a fixed rule. Under a perfect face of the conductor, one Ta atom of the outer plane, or about a third, two thirds or all of them, were lifted 1.9 Å, through the N plane. In another start that N plane was slipped sideways. One more Ta was lifted in the first stage's lowest form, and in the second's for as long as that gained. A slip that ended low was tried with the first stage's other counts of atoms too. On the relaxations' k-points the second stage's lowest ended 0.02 J/m² (1.4% of the work that is given) under the first's, and the lowest on finer k-points is given. Each of those starts had one translation and twin, so a lower form may well exist, and no barrier to rebuilding was calculated. The quoted tests of the search, the relaxed depth and the occupations don't cover a rebuilt form such as this one. The faces' cuts, their orientation and the repeat were chosen, and no deeper mixing or reaction was tried.", "resistance": "Landauer transmission at zero bias between two semi-infinite perfect crystals, from plane-wave PAW DFT in our DFT code, in r²SCAN, PBEsol, LAK (the meta-GGA of Lebeda, Aschebrock and Kümmel) and PBEsol+SOC (with spin–orbit coupling), all on one structure. The junction's potential comes from a slab of 347 atoms, with about 15 Å or more of each crystal, k-points that span 38 Å or more, a Gaussian smearing of 0.1 eV and no search for lower electronic states. Each crystal's potential comes from a bulk run of its own. The plane waves fade out smoothly around 510 eV in r²SCAN, 480 eV in PBEsol, 570 eV in LAK and 480 eV in PBEsol+SOC. The conductance per area, G, is averaged over the electrons' energies at 300 K, with the atoms at rest, and is summed over 50 inequivalent k-points in r²SCAN, on a fixed mesh of 12×8. With G₁ and G₂ the perfect crystals' ballistic conductances, the specific resistance is 1/G − (1/G₁ + 1/G₂)/2, a formula that takes the arriving electrons' directions to be randomised. 1 fΩ m² is 10⁻¹⁵ Ω m².", "adhesion": "The work of adhesion parts two materials. A bare lead is left with a perfect, pure face, for which any atoms come from or go to its bulk. The lower TaN was also relaxed bare from its form in the stack, which ended 0.74 J/m² (57.2% of the work) over that face. Each half keeps the stack's plane lattice, and was shaken and relaxed by r²SCAN, with no search for reconstructions. The energies are single points with 20 k-points and 0.15 eV of smearing, extrapolated to none, each with a search for lower electronic states, which tries other magnetic orders in r²SCAN only. PBEsol and RPBE use r²SCAN's structures, scaled evenly to their own mean volume of the two leads."}, "checks_and_errors": {"resistance": "This method missed its lab check. On sharp joins of 27 pairs of elemental metals, the main method differed from the resistances measured in cold, mostly sputtered multilayers by a factor of 1.8 on average, with 16 too high, and several off by over threefold. A magnet counted by a quarter of the sum of its two spins' resistances. Without the 4 pairs that mix most in those samples the mean factor was 1.6. Where two pairs' measurements differ by over 75%, it ordered them rightly 83% of the time. Through a layer of h-BN it was many orders of magnitude under the one measurement, whose transferred sheet may not have been in clean contact. We found no usable measurement for a conducting liner, a residue or a compound's join. As a second code, SIESTA with TBtrans repeated 88 of our smaller junctions in PBEsol, on the same structures and by the same formula. Of those, 53 had a liner or residue, and 81 were drawn at random. It gave no result on 2 more. It hadn't finished 2 more. Our DFT code's whole resistance differed from SIESTA's by a median 1.9%, and by at most 17%.", "adhesion": "Works of adhesion missed our lab check, on 12 similar pairs, nearly all with Cu. Clean cells at 0 K differed from the measurements, most of which were made hot, by 99% of their size on average (10 too high).", "our_tests_of_these_stacks": "In 12 stacks, longer leads with refined k-points moved the resistance by under 4%, but by 9% through graphene. In eight, denser k-points moved the work by under 1%. Relaxing 4 Å more of each lead moved the work by up to 3%, and the resistance by up to 4% in six joins and by 5, 9 and 21% through three crystalline films. In 12 joins drawn at random, a search of twice the effort from another seed found a form over 0.01 J/m² lower once, by 0.02 J/m². Another orientation can change both values far more. ", "limits": "A real join is often rough, mixed or contaminated. A small repeat has no widely spaced misfit dislocations, and fixes the crystals' orientation and strain. Rock-salt TaN is an exception to that test of the relaxed depth. Against most of our conductors the main method rebuilds this face of TaN, which can raise the resistance severalfold or more, while PBEsol often prefers it whole. A real interface needn't reach its lowest form, so the values are only a rough guide to one."}, "layers_in_r²SCAN": {"lower TaN": {"crystal": "rock salt", "surface_cells": 11, "principal_strains_in_the_plane_percent": [1.8, -1.4], "strain_along_the_normal_percent": -0.3}, "upper NiAl": {"crystal": "CsCl type", "surface_cells": 8, "principal_strains_in_the_plane_percent": [1.4, -1.8], "strain_along_the_normal_percent": 0.4, "least_angle_between_its_closest_rows_of_metal_atoms_and_those_of_the_crystal_below_deg": 8}, "atoms_added_to_the_lower_and_the_upper_lead's_perfect_face": [0, 0]}, "resistance": {"by_method": {"r²SCAN": {"conductance_per_fOhm_m2": 0.1342, "perfect_crystal's_ballistic_conductance_per_fOhm_m2": {"lower TaN": 1.67, "upper NiAl": 1.03}, "percent_of_channels_reflected": {"lower TaN": 92.0, "upper NiAl": 87.0}, "percent_that_must_reflect_for_want_of_a_channel_at_the_same_wavevector_of_this_cell": {"lower TaN": 38.0, "upper NiAl": 0.0}, "change_in_the_resistance_on_every_other_k_point_percent": -0.7}, "PBEsol": {"conductance_per_fOhm_m2": 0.1613, "perfect_crystal's_ballistic_conductance_per_fOhm_m2": {"lower TaN": 1.67, "upper NiAl": 1.04}, "percent_of_channels_reflected": {"lower TaN": 90.4, "upper NiAl": 84.4}, "percent_that_must_reflect_for_want_of_a_channel_at_the_same_wavevector_of_this_cell": {"lower TaN": 38.0, "upper NiAl": 0.0}, "change_in_the_resistance_on_every_other_k_point_percent": -0.5}, "LAK": {"conductance_per_fOhm_m2": 0.1161, "perfect_crystal's_ballistic_conductance_per_fOhm_m2": {"lower TaN": 1.66, "upper NiAl": 1.03}, "percent_of_channels_reflected": {"lower TaN": 93.0, "upper NiAl": 88.7}, "percent_that_must_reflect_for_want_of_a_channel_at_the_same_wavevector_of_this_cell": {"lower TaN": 38.0, "upper NiAl": 0.0}, "change_in_the_resistance_on_every_other_k_point_percent": -1.0}, "PBEsol+SOC": {"conductance_per_fOhm_m2": 0.1609, "perfect_crystal's_ballistic_conductance_per_fOhm_m2": {"lower TaN": 1.56, "upper NiAl": 1.03}, "percent_of_channels_reflected": {"lower TaN": 89.7, "upper NiAl": 84.4}, "percent_that_must_reflect_for_want_of_a_channel_at_the_same_wavevector_of_this_cell": {"lower TaN": 34.0, "upper NiAl": 0.0}, "change_in_the_resistance_on_every_other_k_point_percent": -0.6}}, "range_across_methods_as_percent_of_their_mean": 38.1, "what_it_adds_to_a_via_of_10_by_10_nm_in_r²SCAN_ohm": 66.6, "specific_resistance_if_the_join_scattered_every_electron_at_random_from_r²SCAN's_leads_fOhm_m2": 0.784, "from_a_separate_search_with_only_the_TaN's_outer_two_planes_free": {"form": "It's that search's lowest form with whole leads, whereas the given form is rebuilt, so the two differ in more than their depth.", "atoms_added_to_the_lower_and_the_upper_lead's_perfect_face": [0, -4], "doubts": ["Some of these results are doubtful; see the notes after them."], "notes_on_the_results": {"doubts": ["In LAK: a crystal's potential in the slab strays from its bulk's by over 0.15 eV somewhere, so the slab may be too short."]}}}, "adhesion": {"lower TaN | upper NiAl": {"work_of_adhesion_J_m2": {"r²SCAN": 1.29, "PBEsol": 0.98, "RPBE": 0.95}, "work_functions_of_the_parted_faces_in_r²SCAN_eV": {"lower half": 5.35, "upper half": 4.85}}}, "other_low_forms": [{"r²SCAN_energy_over_the_given_form_J_m2": 0.013, "PBEsol_single_point_energy_over_the_given_form_J_m2": -0.591, "RPBE_single_point_energy_over_the_given_form_J_m2": 0.269, "atoms_added_to_the_lower_and_the_upper_lead's_perfect_face": [0, -2], "notes": ["It's the lowest relaxed form whose crystals are whole, and rebuilt ones that aren't listed may lie under it."]}, {"r²SCAN_energy_over_the_given_form_J_m2": 0.04, "atoms_added_to_the_lower_and_the_upper_lead's_perfect_face": [0, -2], "notes": ["Its crystals are whole."]}], "with_copper_for_comparison": {"N-terminated rock-salt TaN(111) | Cu(111)": {"work_of_adhesion_J_m2": {"r²SCAN": 1.37, "PBEsol": 1.19, "RPBE": 0.79}, "notes": ["It's that search's lowest form with whole leads, whereas the given form is rebuilt, so the two differ in more than their depth.", "Its TaN's face is rebuilt, and its lowest whole form has 2.51 fΩ m² in r²SCAN.", "In r²SCAN a form that is only 0.008 J/m² higher has 1.32 times this resistance, so the value hangs on which of them forms."]}, "Cu(111) | NiAl(110)": {"work_of_adhesion_J_m2": {"r²SCAN": 2.78, "PBEsol": 2.93, "RPBE": 2.12}}}, "bonds_and_charges_in_r²SCAN": {"lower TaN | upper NiAl": {"about": "The lower TaN's first layer here also takes in atoms from beneath its outermost ones, and the spacing counts from the mean height of them all.", "their_ranges_of_heights_A": [1.1, 0.25], "pairs_of_the_two_materials": {"N-Al": {"shortest_A": 2.83}, "N-Ni": {"shortest_A": 3.05}, "Ta-Al": {"shortest_A": 2.77, "within_3.19_A": {"per_nm2": 9.7, "mean_A": 2.96}}, "Ta-Ni": {"shortest_A": 2.43, "within_3.3_A": {"per_nm2": 13.0, "mean_A": 2.79}}}, "atoms_at_the_interface": {"lower TaN": {"N": {"atoms": 11, "mean_bader_charge_e": -1.58}, "Ta": {"atoms": 7, "mean_bader_charge_e": 1.97}}, "upper NiAl": {"Ni": {"atoms": 8, "mean_bader_charge_e": -1.84}, "Al": {"atoms": 8, "mean_bader_charge_e": 1.65}}}}, "the leads' deeper relaxed planes": {"lower TaN": {"Ta": {"atoms": 15, "mean_bader_charge_e": 2.21}, "N": {"atoms": 22, "mean_bader_charge_e": -1.76}}, "upper NiAl": {"Ni": {"atoms": 16, "mean_bader_charge_e": -1.93}, "Al": {"atoms": 16, "mean_bader_charge_e": 1.92}}}, "net_bader_charge_e_per_nm2": {"lower TaN": 1.8, "upper NiAl": -1.8}}, "notes": ["In r²SCAN a form that is only 0.040 J/m² higher has 0.45 times this resistance, so the value hangs on which of them forms.", "At the TaN's face with the upper NiAl, 7 of the outer plane's 11 Ta atoms in a repeat lie 1.8 to 2.0 Å out from their sites, beyond the outer N plane's mean height. So that face is N-terminated only as it was cut. Beneath that N plane, one level of the TaN is crossed by only 12 Ta–N bonds under 2.6 Å, for the crystal's 33.", "In single points by PBEsol, a form with whole crystals is lower.", "Its work is counted to the lower of two forms of the bare TaN, rebuilt or as cut, and so needn't be that of a quick cleavage. No cut within the TaN was tried, though one through its thinned Ta plane may well be weaker.", "The TaN's first layer, whose spacing and charges are given, takes in any Ta that lies as far out as some of its N."], "structure": {"about": "The relaxed slab. Its first 33 atoms and its next 32 are perfect crystal, which the lower and the upper lead continue.", "cell_A": [[8.1626, 0.0, 0.0], [0.2938, 11.3244, 0.0], [0.0, 0.0, 32.0]], "atoms_A": [["Ta", 4.44, 4.166, 9.03], ["Ta", 3.778, 7.254, 9.03], ["Ta", 3.116, 10.343, 9.03], ["Ta", 2.16, 2.107, 9.03], ["Ta", 1.499, 5.195, 9.03], ["Ta", 0.837, 8.284, 9.03], ["Ta", 8.044, 0.048, 9.03], ["Ta", 7.382, 3.136, 9.03], ["Ta", 6.72, 6.225, 9.03], ["Ta", 6.058, 9.313, 9.03], ["Ta", 5.102, 1.077, 9.03], ["N", 4.959, 5.89, 7.765], ["N", 4.297, 8.978, 7.765], ["N", 3.342, 0.742, 7.765], ["N", 2.68, 3.831, 7.765], ["N", 2.018, 6.919, 7.765], ["N", 1.356, 10.008, 7.765], ["N", 0.4, 1.772, 7.765], ["N", 7.901, 4.86, 7.765], ["N", 7.239, 7.949, 7.765], ["N", 6.577, 11.037, 7.765], ["N", 5.621, 2.801, 7.765], ["Ta", 3.199, 5.555, 6.5], ["Ta", 2.537, 8.643, 6.5], ["Ta", 1.582, 0.407, 6.5], ["Ta", 0.92, 3.496, 6.5], ["Ta", 0.258, 6.584, 6.5], ["Ta", 7.758, 9.673, 6.5], ["Ta", 6.803, 1.437, 6.5], ["Ta", 6.141, 4.525, 6.5], ["Ta", 5.479, 7.614, 6.5], ["Ta", 4.817, 10.702, 6.5], ["Ta", 3.861, 2.466, 6.5], ["Ni", 1.211, 10.437, 24.465], ["Ni", 5.292, 10.437, 24.465], ["Ni", 1.137, 7.606, 24.465], ["Ni", 5.219, 7.606, 24.465], ["Ni", 1.064, 4.775, 24.465], ["Ni", 5.145, 4.775, 24.465], ["Ni", 0.99, 1.943, 24.465], ["Ni", 5.072, 1.943, 24.465], ["Al", 3.215, 9.021, 24.465], ["Al", 7.296, 9.021, 24.465], ["Al", 3.141, 6.19, 24.465], ["Al", 7.223, 6.19, 24.465], ["Al", 3.068, 3.359, 24.465], ["Al", 7.149, 3.359, 24.465], ["Al", 2.994, 0.528, 24.465], ["Al", 7.076, 0.528, 24.465], ["Ni", 3.251, 10.437, 26.498], ["Ni", 7.333, 10.437, 26.498], ["Ni", 3.178, 7.606, 26.498], ["Ni", 7.259, 7.606, 26.498], ["Ni", 3.105, 4.775, 26.498], ["Ni", 7.186, 4.775, 26.498], ["Ni", 3.031, 1.943, 26.498], ["Ni", 7.112, 1.943, 26.498], ["Al", 5.255, 9.021, 26.498], ["Al", 1.174, 9.021, 26.498], ["Al", 5.182, 6.19, 26.498], ["Al", 1.101, 6.19, 26.498], ["Al", 5.108, 3.359, 26.498], ["Al", 1.027, 3.359, 26.498], ["Al", 5.035, 0.528, 26.498], ["Al", 0.954, 0.528, 26.498], ["N", 0.354, 1.782, 15.121], ["N", 7.983, 4.849, 15.041], ["N", 7.252, 7.847, 15.12], ["N", 6.651, 11.023, 15.37], ["N", 5.583, 2.948, 15.721], ["N", 5.005, 5.991, 15.375], ["N", 4.372, 8.955, 15.202], ["N", 3.283, 0.784, 15.157], ["N", 2.615, 3.849, 15.217], ["N", 1.973, 6.936, 15.225], ["N", 1.367, 10.026, 15.157], ["Ta", 6.877, 1.458, 16.146], ["Ta", 6.362, 4.747, 16.033], ["Ta", 5.461, 7.71, 14.032], ["Ta", 4.756, 10.771, 15.922], ["Ta", 3.667, 2.436, 16.096], ["Ta", 3.177, 5.587, 15.951], ["Ta", 2.565, 8.656, 15.999], ["Ta", 1.623, 0.308, 13.913], ["Ta", 0.858, 3.398, 14.145], ["Ta", 0.336, 6.659, 13.971], ["Ta", 7.816, 9.497, 15.938], ["N", 7.505, 3.172, 12.633], ["N", 6.723, 6.304, 12.819], ["N", 6.058, 9.238, 12.733], ["N", 5.135, 1.064, 12.543], ["N", 4.458, 4.178, 12.538], ["N", 3.917, 7.236, 12.746], ["N", 3.065, 10.425, 12.761], ["N", 2.113, 2.129, 12.859], ["N", 1.459, 5.188, 12.707], ["N", 0.818, 8.193, 12.749], ["N", 8.119, 0.043, 12.672], ["Ta", 5.689, 2.844, 11.865], ["Ta", 5.152, 5.862, 11.496], ["Ta", 4.124, 9.126, 11.69], ["Ta", 3.28, 0.887, 11.523], ["Ta", 2.664, 3.748, 11.659], ["Ta", 2.253, 6.972, 11.676], ["Ta", 1.332, 9.752, 11.613], ["Ta", 0.517, 1.772, 11.366], ["Ta", 7.799, 5.009, 11.505], ["Ta", 7.267, 7.913, 11.385], ["Ta", 6.637, 10.948, 11.925], ["N", 6.163, 4.307, 10.27], ["N", 5.4, 7.742, 10.287], ["N", 4.901, 10.696, 10.319], ["N", 4.021, 2.508, 10.274], ["N", 3.268, 5.506, 10.309], ["N", 2.595, 8.613, 10.218], ["N", 1.624, 0.224, 10.259], ["N", 0.929, 3.613, 10.277], ["N", 0.484, 6.563, 10.269], ["N", 7.695, 9.816, 10.327], ["N", 6.798, 1.397, 10.273], ["Ni", 3.281, 10.382, 18.253], ["Ni", 7.242, 10.434, 18.306], ["Ni", 3.127, 7.533, 18.308], ["Ni", 7.22, 7.605, 18.41], ["Ni", 3.105, 4.753, 18.303], ["Ni", 7.152, 4.803, 18.402], ["Ni", 2.997, 2.02, 18.436], ["Ni", 7.194, 1.944, 18.505], ["Al", 5.225, 8.99, 18.305], ["Al", 1.121, 9.02, 18.346], ["Al", 5.155, 6.195, 18.349], ["Al", 1.058, 6.174, 18.32], ["Al", 5.147, 3.373, 18.483], ["Al", 1.006, 3.368, 18.322], ["Al", 4.997, 0.61, 18.374], ["Al", 0.973, 0.513, 18.315], ["Ni", 5.281, 10.426, 20.371], ["Ni", 1.223, 10.425, 20.378], ["Ni", 5.183, 7.604, 20.376], ["Ni", 1.128, 7.6, 20.366], ["Ni", 5.142, 4.801, 20.444], ["Ni", 1.041, 4.778, 20.381], ["Ni", 5.072, 1.933, 20.435], ["Ni", 1.001, 1.942, 20.397], ["Al", 7.285, 9.027, 20.377], ["Al", 3.2, 9.013, 20.347], ["Al", 7.21, 6.209, 20.419], ["Al", 3.12, 6.175, 20.387], ["Al", 7.154, 3.379, 20.462], ["Al", 3.061, 3.382, 20.44], ["Al", 7.075, 0.496, 20.422], ["Al", 2.988, 0.501, 20.372], ["Ni", 7.33, 10.423, 22.449], ["Ni", 3.254, 10.425, 22.424], ["Ni", 7.266, 7.618, 22.44], ["Ni", 3.177, 7.616, 22.422], ["Ni", 7.182, 4.787, 22.473], ["Ni", 3.108, 4.789, 22.456], ["Ni", 7.117, 1.932, 22.457], ["Ni", 3.017, 1.927, 22.431], ["Al", 1.174, 9.018, 22.422], ["Al", 5.253, 9.019, 22.422], ["Al", 1.1, 6.194, 22.424], ["Al", 5.179, 6.206, 22.444], ["Al", 1.028, 3.364, 22.436], ["Al", 5.104, 3.357, 22.449], ["Al", 0.955, 0.518, 22.427], ["Al", 5.03, 0.515, 22.438]]}, "run_times": ["r²SCAN relaxation of a bulk crystal, in our DFT code, 2 runs (2 atoms): 6 to 10 s each on 8 vCPUs (AMD EPYC).", "r²SCAN relaxation of the bulk crystals on their common plane lattice, in our DFT code (2 atoms): 67 s on 16 vCPUs (Intel Xeon).", "search for the stack's forms with the learned potentials PET-MAD-XS and PET-MAD, 6 runs (164 to 166 atoms): 960 to 2,894 s each on 16 vCPUs (AMD EPYC).", "r²SCAN relaxation of the stack, in our DFT code, 25 runs (160 to 168 atoms): 38 to 124 s each on one H100.", "r²SCAN single point of a strained bulk crystal, in our DFT code (2 atoms): 101 s on 16 vCPUs (Intel Xeon).", "r²SCAN single point, in our DFT code, 4 runs (88 to 168 atoms): 56 to 103 s each on one H100.", "r²SCAN single point, in our DFT code, 2 runs (166 atoms): 1,691 to 1,864 s each on 32 vCPUs (AMD EPYC, Intel Xeon).", "r²SCAN relaxation of one of the parted halves, in our DFT code, 3 runs (80 to 88 atoms): 11 to 50 s each on one H100.", "r²SCAN single point, in our DFT code, in which at least one calculation stopped for want of memory: 987 s on 16 vCPUs (Intel Xeon).", "PBEsol relaxation of a bulk crystal, in our DFT code, 2 runs (2 atoms): 7 to 8 s each on 16 vCPUs (AMD EPYC, Intel Xeon 6975P-C).", "PBEsol single point, in our DFT code, in which at least one calculation stopped for want of memory: 454 s on 16 vCPUs (AMD EPYC).", "PBEsol single point, in our DFT code, 2 runs (88 to 168 atoms): 30 to 56 s each on one H100.", "RPBE relaxation of a bulk crystal, in our DFT code, 2 runs (2 atoms): 8 to 10 s each on 16 vCPUs (AMD EPYC, Intel Xeon 6975P-C).", "RPBE single point, in our DFT code, in which at least one calculation stopped for want of memory: 453 s on 16 vCPUs (AMD EPYC).", "RPBE single point, in our DFT code, 2 runs (88 to 168 atoms): 34 to 59 s each on one H100.", "r²SCAN single point, in our DFT code (80 atoms): 573 s on 16 vCPUs (AMD EPYC).", "PBEsol single point, in our DFT code (80 atoms): 378 s on 16 vCPUs (Intel Xeon).", "RPBE single point, in our DFT code (80 atoms): 296 s on 16 vCPUs (AMD EPYC).", "r²SCAN transmission in our DFT code, 5 runs (310 to 347 atoms): 175 to 273 s each on one H100.", "PBEsol transmission in our DFT code, 2 runs (310 to 347 atoms): 154 to 166 s each on one H100.", "LAK transmission in our DFT code, 2 runs (310 to 347 atoms): 221 to 288 s each on one H100.", "transmission in our DFT code, with no result as it ran out of memory: 180 s on one H100.", "PBEsol+SOC transmission in our DFT code, in which at least one calculation stopped for want of memory: 4 s on 32 vCPUs (AMD EPYC).", "PBEsol+SOC transmission in our DFT code, 2 runs (310 to 347 atoms): 1,254 to 1,355 s each on one H100.", "PBEsol single point, in our DFT code (166 atoms): 957 s on 32 vCPUs (AMD EPYC).", "RPBE single point, in our DFT code (166 atoms): 803 s on 32 vCPUs (AMD EPYC).", "PBEsol single point of a strained bulk crystal, in our DFT code (2 atoms): 87 s on 16 vCPUs (Intel Xeon).", "RPBE single point of a strained bulk crystal, in our DFT code (2 atoms): 51 s on 16 vCPUs (Intel Xeon)."]}